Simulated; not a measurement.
{"formula": "Ca2ScHfO6", "space_group": "P2_1/c", "property": "magnetic moments under pressure", "method": {"name": "r²SCAN, from cells of slightly less and more volume with the shape and atoms relaxed, at 0 K", "program": "dft", "known_error": "In our tests of r²SCAN on three strongly magnetic metals, the net moment's fall with pressure was within 12% of the measured one in two of them, but three times too small in YFe₂, and in 29 crystals whose d ln m/d ln V was 1 or more, another meta-GGA found no magnetic order in half, and typically differed by a factor of two in the rest."}, "notes": ["The values leave out spin–orbit coupling.", "The remaining notes are on the crystal's structure and ground state.", "r²SCAN can give a metal moments that are too large, or that the real one lacks, and can choose the wrong order."], "caution": "The crystal's structure or ground state is in some doubt; see the notes after the results.", "structure": {"cell": {"a": 5.577, "b": 5.773, "c": 9.614, "beta": 125.04}, "sites": [["Ca", "4e", 0.2302, 0.0549, 0.7481], ["Sc", "2a", 0, 0, 0], ["Hf", "2d", 0.5, 0, 0.5], ["O", "4e", 0.1469, 0.2049, 0.4416], ["O", "4e", 0.2358, 0.7092, 0.4378], ["O", "4e", 0.3649, 0.0432, 0.2513]], "relaxed_in": "r²SCAN", "starting_structure": "a calculated one from the Alexandria database"}, "values": {"log_moment_slope_with_log_volume": 0.23, "hydrostatic_bulk_modulus_GPa": 149}, "ground_state": {"method": "r²SCAN", "program": "dft", "energy_above_hull_meV_per_atom": 113, "magnetic_order": "ferromagnetic", "kind_of_order_is_decided_in_this_method": false}, "notes_on_the_results": {"notes": ["With 2% less and more volume (steps of 0.02 in ln V), and the shape and atoms relaxed, in the same magnetic order, the pressure changes by +3.10 and −2.85 GPa, which is a bulk modulus of 149 GPa. Each 1% of volume changes a by 0.32%, b by 0.27% and c by 0.39%, and the angles too.", "The integral of the spin density's size, which is 0.12 μB per atom, changes by −0.46% when squeezed and by +0.47% when stretched, so d ln m/d ln V is 0.23. The net moment doesn't change.", "The remaining notes are on the crystal's structure and ground state.", "The crystal's carriers and moments are those of holes in its anions' p bands. A functional without exact exchange spreads such holes too far, and so can a hybrid on the same symmetric structure. A real crystal would probably trap them, on single anions or in bonds between two, and not be a magnetic metal."]}, "run_times": {"this_property": ["r²SCAN relaxation in a fixed cell, 9 runs (20 atoms, 350 k-points, spin-polarised): from 36 s (2 steps) to 4.0 min (4 steps) on 16 vCPUs, summing to 13 min."]}}